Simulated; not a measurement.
{"step": "Ru(acac)3* → Ru(acac)2* + acac*", "covered_by": "CH3CH(CH2)CH3*, 3 in the cell, or 1.9 a nm²", "abbreviations": {"CH3CH(CH2)CH3": "isobutyl, C4H9", "acac": "acetylacetonate, C5H7O2"}, "face": "RuAl(100)", "about": "Part of a network of reactions for the thermal atomic layer deposition of RuAl on itself. The slab was cut from the crystal at rev-vdW-DF2's lattice (a = 2.993 Å), and is 8.8 Å thick, with its lowest 57% of atoms held and Al outermost. In rev-vdW-DF2 it had the lowest surface energy of 8 endings of 5 low-index faces that aren't polar, each in its smallest cell, at chemical potentials midway between those of the film's equilibria with its two neighbouring solids. In rev-vdW-DF2's tests of this slab with Cl, CO and an adatom, a finer k-mesh than the energies' moved an energy of adsorption by up to 0.02 eV (0.9%), a wider cell (where the site was the same) by 0.02 eV (0.9%), and more held layers by 0.02 eV (1.2%), where the percentages are of those energies' mean size.", "method": "Plane-wave PAW DFT in our DFT code. rev-vdW-DF2 made the structures and vibrations, from starts that learned potentials proposed, and r²SCAN+rVV10, optB88-vdW and RPBE are single points on those structures. optB88-vdW is close kin to rev-vdW-DF2, so their agreement shows little. RPBE has no dispersion, so it binds large fragments too weakly, to the slab and to each other. A star marks what is adsorbed. Energies are electronic, with no zero-point energy unless they say so. PET-MAD ran with D3 dispersion. The slab is Al72Ru54, with its lowest 72 atoms held, in a cell of 1.61 nm² by 30 Å, with a dipole correction. Its k-mesh is 2×2 shifted for structures and 3×3 for energies, which are extrapolated from a Gaussian smearing of 0.2 eV. Each energy had a search for lower electronic states. rev-vdW-DF2's also tested for a magnet, and the other methods have spin only where it found one. In a bond or a structure the slab's atoms are marked (s) and the layer's (l), and z is from the slab's highest atom under the layer alone. Atoms count as bonded within 1.22 times the sum of their covalent radii plus 0.1 Å, and hollows of different stacking aren't told apart. Wavenumbers are with the slab held still, so by the reduced mass the stretch of a bond to one of its atoms is too low, by up to about half where that atom is much the lighter. The layer is held still too, so the stretch of a heavy atom's bond to one of its light atoms can be several times too low. The layer's copies are spectators, and whatever the equation names is added to them. Every structure has that same count, which stay whole on the slab but are arranged anew, and its energy is taken against the layer alone, as its own search arranged it, which needn't be the lowest way. What is added can squeeze the spectators into the rest of a small cell, which can cost more than on a wide face at this coverage. Only a metal atom that is added, bare or in a complex, may bond to spectators, and not if one of its ligands is their like. Any other bond to one counts as another species, and so as another step. Whether such a layer would form, or last at a process's temperature, isn't tested here. Each reactant and product is at its lowest found, in a cell of its own with the whole layer. But Ru(acac)3* was sought by landing the free molecule, so a lower form may lie behind a barrier. A path may pass through such a form, and the values still count from the given one.", "the_layer_alone_in_rev-vdW-DF2": {"copies_by_their_bonds": {"C to 1 Al": 3}}, "search": "The learned potential PET-MAD began 32 scans, tried tops in 160 further arrangements of the spectators, and refined the lowest. DFT tried 2 of its lowest paths, and a lower one may exist. Moves between sites, of the spectators too, are taken to be faster than the step.", "known_errors": ["Against 15 barriers of small molecules on Ru, Rh, Ir and NiAl, derived from measurements (three are those of functionals that match molecular beams, one of them RPBE), the mean absolute error was 0.41 eV (46% of the mean size) in rev-vdW-DF2, 0.50 (55%) in r²SCAN+rVV10, 0.35 (39%) in optB88-vdW and 0.16 (18%) in RPBE. On average rev-vdW-DF2 put the 7 from the gas 0.56 eV (77%) too low, the 5 splittings on the surface 0.29 eV (31%) too low and the 3 recombinations 0.28 eV (22%) too high. In rev-vdW-DF2, 29 differences between them of over 0.2 eV (0.87 on average) were 58% off, and 86% had the right sign. So rev-vdW-DF2 missed our pass mark (0.2 eV and 25%, with differences under 50% off and 85% right in sign). RPBE met it. Trends between faces are barely tested. No measured case had a halogen, a precursor or a large ligand, or was on Mo or a silicide.", "In all 26 whole reactions that were checked against tabulated enthalpies (of metal halides, carbonyls and RuO₄), all four methods put the way from the gaseous precursor to the film too far uphill, by a mean 1.6 to 1.9 eV a molecule (47% to 57% of the mean size). Their spread doesn't show this error, and how it's shared among the steps is unknown.", "That check is of clean faces. Among spectators only two values were checked, water's binding among O on Ru and CO's barrier to burning among O on Rh (with 0.44 of a layer, against the measured 0.5), and the mean absolute error was 0.18 eV (20% of the mean size) in rev-vdW-DF2, 0.33 (37%) in r²SCAN+rVV10, 0.18 (21%) in optB88-vdW and 0.27 (30%) in RPBE. These are too few for a pass.", "A lower arrangement may exist. A fragment that is no step's reactant has seldom had such a start.", "Of 161 random states and tops on covered faces, a search twice as long from another seed found one lower by over 0.1 eV for 29 (18%), by 1.12 eV at most, and only a higher one for 25. It found one for 1 of the 2 that had none.", "In 14 random cases with no spin in the narrower cells, VASP's r²SCAN+rVV10 gave the saddles' heights over their two ends within 0.008 eV of this program's on average (1.0% of their mean size), and 0.04 eV at worst."], "outcome": "On the lowest proposed path DFT found no saddle, and its products relaxed straight back to the reactants. The path may rise further, so the barrier is a lower bound for it. The top is no stationary point: DFT relaxed it with its reacting coordinates held where PET-MAD's path was highest, and with springs on any other bond within the adsorbate that was about to part.", "top_above_the_reactants_eV": {"covered": {"rev-vdW-DF2": 0.88, "r²SCAN+rVV10": 0.7, "optB88-vdW": 0.87, "RPBE": 0.64, "range": "0.24 eV, 31% of their mean size (0.18 eV without RPBE)"}}, "top_above_the_free_molecule_eV": {"covered": {"rev-vdW-DF2": -2.78, "r²SCAN+rVV10": -2.92, "optB88-vdW": -3.34, "RPBE": 0.52, "range": "3.86 eV, 162% of their mean size (0.56 eV without RPBE)", "signs": "differ, but only by RPBE's"}}, "rates": {"about": "By transition-state theory, at kT/h over the highest in free energy of the top and the two sides, with no tunnelling, diffusion or count of equivalent paths. Where two fragments meet, a constant is per site, and is to be multiplied by both coverages. The adsorbate's atoms vibrate harmonically on a rigid slab, with imaginary modes and those under 50 cm⁻¹ raised to that, which understates the entropy of what is loosely bound. They leave out the layer's own vibrations and the entropy of its arrangements. The products apart have no energy here, so no rise to them is counted.", "°C": [200, 300, 400], "forward": {"rev-vdW-DF2_zero_point_change_to_the_top_eV": -0.04, "rev-vdW-DF2_prefactor_over_the_top_at_300_°C_per_s": "1.8e+13", "log10_rate_constant_per_s": {"rev-vdW-DF2": [4.2, 5.9, 7.0], "r²SCAN+rVV10": [6.2, 7.4, 8.4], "optB88-vdW": [4.3, 5.9, 7.1], "RPBE": [6.8, 7.9, 8.8], "range": [2.6, 2.0, 1.8], "range_without_RPBE": [2.0, 1.5, 1.4]}}, "from_the_gas": {"about": "Of an ideal gas that is trapped at every collision, and then either leaves or takes this step, on 15 sites a nm². It assumes a free way to where the path begins, which may be a ready hole in the layer, so the real chance may be orders of magnitude lower.", "collisions_per_site_and_s_at_10_Pa": [4000.0, 3700.0, 3400.0], "log10_chance_per_collision_if_the_way_in_is_free": {"rev-vdW-DF2": [0.0, 0.0, 0.0], "r²SCAN+rVV10": [0.0, 0.0, 0.0], "optB88-vdW": [0.0, 0.0, 0.0], "RPBE": [-15.0, -14.0, -13.3], "range": [15.0, 14.0, 13.3], "range_without_RPBE": [0.0, 0.0, 0.0]}}}, "in_rev-vdW-DF2": {"apart": {"Ru(acac)3*": "C to 1 Al; O to 1 Al (×3)"}, "along_the_path": {"before": {"eV_against_the_top_on_the_structures_mesh": -0.86, "parting_Ru1–O43_Å": 2.52, "bonded": "O to 1 Al (×4)"}, "top": {"eV_against_the_top_on_the_structures_mesh": 0.0, "parting_Ru1–O43_Å": 2.12, "bonded": "O to 1 Al (×3)"}}, "at_the_top": {"bonds_to_the_slab_Å": {"O7–Al(s)": [1.88], "O15–Al(s)": [1.82], "O35–Al(s)": [1.82]}, "own_bonds_Å": {"C2–C6": 1.5, "Ru1–O7": 2.2, "C6–O7": 1.38, "C6–C8": 1.36, "Ru1–C10": 2.06, "C8–C10": 1.5, "C10–C11": 1.51, "Ru1–O15": 2.12, "C10–O15": 1.4, "C16–C20": 1.51, "Ru1–O21": 2.02, "C20–O21": 1.29, "C20–C22": 1.4, "C22–C24": 1.41, "C24–C25": 1.51, "Ru1–O29": 1.99, "C24–O29": 1.28, "C30–C34": 1.5, "C34–O35": 1.31, "C34–C36": 1.39, "C36–C38": 1.42, "C38–C39": 1.51, "Ru1–O43": 2.12, "C38–O43": 1.28}, "bader_charge_e": -2.02, "bader_charges_e": {"Ru1": 1.25, "C2": 0.02, "C6": 0.42, "O7": -1.28, "C8": -0.08, "C10": 0.39, "C11": 0.03, "O15": -1.26, "C16": 0.02, "C20": 0.72, "O21": -1.07, "C22": -0.07, "C24": 0.72, "C25": 0.02, "O29": -1.06, "C30": -0.0, "C34": 0.69, "O35": -1.36, "C36": -0.06, "C38": 0.79, "C39": 0.0, "O43": -1.13}, "work_function_eV": {"the_layer_alone": 3.75, "with_it": 3.44}, "moment_of_the_cell_μB": 0.73, "wavenumbers_cm-1": "32 38 49 55 57 74 74 81 92 96 108 112 119 139 145 154 167 172 178 181 188 197 210 217 238 241 246 253 259 261 276 295 309 320 354 368 374 390 421 433 448 456 473 494 522 524 527 583 607 611 617 626 640 669 769 771 791 803 883 912 920 926 930 934 978 983 992 998 1000 1000 1008 1008 1011 1012 1022 1085 1158 1170 1186 1192 1238 1254 1277 1321 1326 1335 1345 1345 1347 1364 1392 1398 1403 1409 1416 1418 1418 1420 1422 1423 1428 1429 1447 1465 1490 1506 1532 1574 2886 2892 2900 2930 2939 2941 2951 2955 2979 2992 2997 2999 3016 3024 3036 3037 3044 3045 3076 3083 3101", "to_the_nearest_spectators_Å": ["H12–H(l) 2.04", "H9–H(l) 2.05", "O43–H(l) 2.52"], "structure_Å": "Ru1 0.00 0.00 2.92; C2 -0.10 -4.03 2.62; H3 -0.68 -3.85 3.53; H4 -0.79 -4.47 1.88; H5 0.70 -4.76 2.84; C6 0.46 -2.72 2.18; O7 -0.45 -1.78 1.72; C8 1.70 -2.25 2.49; H9 2.43 -2.94 2.93; C10 1.89 -0.78 2.71; C11 3.04 -0.46 3.63; H12 3.02 0.59 3.93; H13 4.02 -0.66 3.15; H14 2.98 -1.08 4.54; O15 1.71 0.15 1.68; C16 -0.63 -2.12 6.59; H17 -0.09 -3.02 6.27; H18 -1.71 -2.35 6.53; H19 -0.37 -1.89 7.63; C20 -0.31 -0.98 5.65; O21 -0.53 -1.25 4.41; C22 0.17 0.24 6.16; H23 0.27 0.31 7.24; C24 0.56 1.37 5.42; C25 0.99 2.62 6.15; H26 0.22 3.40 6.00; H27 1.11 2.45 7.22; H28 1.93 3.01 5.73; O29 0.58 1.46 4.14; C30 -0.09 4.62 2.90; H31 0.93 4.34 3.21; H32 0.01 5.19 1.96; H33 -0.53 5.27 3.67; C34 -0.87 3.36 2.69; O35 -0.47 2.57 1.72; C36 -1.90 3.01 3.54; H37 -2.24 3.78 4.25; C38 -2.45 1.71 3.70; C39 -3.55 1.50 4.71; H40 -4.31 0.82 4.30; H41 -3.12 1.00 5.60; H42 -4.02 2.44 5.03; O43 -2.00 0.66 3.13; Al(s) -0.50 -1.58 -0.14; Al(s) 1.69 0.46 -0.12; Al(s) -0.40 2.62 -0.10; H(l) 3.28 1.92 2.40; H(l) 3.10 -4.29 4.33; H(l) -3.98 -0.68 2.34"}}, "notes": ["The clean face's top is no saddle."], "doubts": ["The barrier to getting through the layer from the gas has no estimate here, and may be what limits this step."], "run_times": ["a search for a fragment's layers with the learned potential PET-MAD (269 atoms): 10,760 s on 16 vCPUs (AMD EPYC).", "anneals by molecular dynamics, and relaxations with a learned potential, and not DFT (165 atoms): 103 s on one shared H100.", "relaxations with a learned potential, and not DFT (165 atoms): 2 s on one shared H100.", "rev-vdW-DF2 relaxation of a slab in our DFT code, 4 runs (165 atoms): 365 to 1,271 s each on 16 vCPUs (AMD EPYC, Intel Xeon).", "rev-vdW-DF2 single point on a slab in our DFT code, with a search for lower electronic states, 3 runs (165 atoms): 59 to 445 s each on 16 vCPUs (AMD EPYC, Intel Xeon).", "a search for a fragment's poses with the learned potential PET-MAD (169 atoms): 2,971 s on 16 vCPUs (AMD EPYC).", "a search for a step's saddles with the learned potential PET-MAD, 2 runs (169 to 208 atoms): 8,553 to 10,670 s each on 16 vCPUs (AMD EPYC, Intel Xeon).", "a search for a fragment's poses among spectators with the learned potential PET-MAD (208 atoms): 1,293 s on 16 vCPUs (AMD EPYC).", "rev-vdW-DF2 search for a saddle and its ends in our DFT code, with the learned potential PET-MAD choosing the steps (208 atoms): 12,200 s on 16 vCPUs (Intel Xeon).", "r²SCAN+rVV10 single point on a slab in our DFT code, with a search for lower electronic states (165 atoms): 308 s on 16 vCPUs (AMD EPYC).", "optB88-vdW single point on a slab in our DFT code, with a search for lower electronic states (165 atoms): 137 s on 16 vCPUs (AMD EPYC).", "RPBE single point on a slab in our DFT code, with a search for lower electronic states (165 atoms): 91 s on 16 vCPUs (AMD EPYC).", "rev-vdW-DF2 single point on a slab in our DFT code, with a search for lower electronic states (208 atoms): 701 s on 32 vCPUs (Intel Xeon).", "r²SCAN+rVV10 single point on a slab in our DFT code, with a search for lower electronic states (208 atoms): 291 s on 32 vCPUs (AMD EPYC).", "optB88-vdW single point on a slab in our DFT code, with a search for lower electronic states (208 atoms): 197 s on 32 vCPUs (AMD EPYC).", "RPBE single point on a slab in our DFT code, with a search for lower electronic states (208 atoms): 439 s on 32 vCPUs (Intel Xeon).", "rev-vdW-DF2 force constants of an adsorbate by finite differences in our DFT code, 8 runs (208 atoms): 1,747 to 4,196 s each on 16 vCPUs (AMD EPYC, Intel Xeon)."]}